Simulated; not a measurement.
{"formula": "MoP2O7", "space_group": "C2", "property": "magnetic ordering temperature, exchange couplings and magnons", "method": {"name": "r²SCAN+U (U = 2.7 eV on Mo) fit to collinear orders' energies, with a classical Monte Carlo", "program": "The DFT code and UppASD 6.0.2", "known_error": "On oxides and fluorides with a U it was mostly too low, and came within a quarter of the measured ordering temperature for 7 of 9 in our first test but only 1 of 11 in a second, where it gave 0.1 to 2 times the measured one, and it was far too high for a ferromagnetic iodide."}, "notes": ["The couplings are from the energies of collinear orders, with the relaxed crystal held. 20 runs were made, in cells of up to 40 atoms. The k-meshes have 18 to 48 points.", "The magnons are from linear spin-wave theory without anisotropy.", "The Curie–Weiss temperature is much rougher than an ordering temperature, and can have the wrong sign where couplings compete.", "A coupling's neighbours are the number of such pairs that an atom of its first site has, on average.", "With the same couplings, quantum spins S would have mean-field and Curie–Weiss temperatures (S + 1)/S times as large as these classical ones.", "With a U the couplings and magnons may still be too strong. Classical spins order too low, which can hide that in the temperature.", "The remaining notes are on the crystal's structure and ground state.", "The gap in r²SCAN+U may be too narrow, but a U on Mo or W can also open a gap in a crystal that is really a metal.", "r²SCAN+U can choose the wrong magnetic order, or give one to a crystal that really has none."], "structure": {"cell": {"a": 6.612, "b": 8.116, "c": 4.6, "beta": 101.83}, "sites": [["Mo", "2a", 0, 0, 0], ["P", "4c", 0.1996, 0.3441, 0.416], ["O", "2b", 0, 0.4267, 0.5], ["O", "4c", 0.1398, 0.1775, 0.2783], ["O", "4c", 0.1414, 0.8256, 0.2976], ["O", "4c", 0.2407, 0.9642, 0.8078]], "relaxed_in": "r²SCAN+U (U = 2.7 eV on Mo)", "starting_structure": "a calculated one from the Materials Project"}, "values": {"neel_temperature_K": 8.3, "mean_field_temperature_K": 17, "curie_weiss_temperature_K": -5.2, "model_keeps_the_order": true, "magnon_bandwidth_meV": 5.7, "fastest_magnon_speed_km_per_s": 2.0, "slowest_magnon_speed_km_per_s": 0.8, "mean_spins_with_what_they_induce_μB": {"Mo": 2.0}, "chief_couplings": [{"pair": "Mo–Mo", "distance_Å": 4.6, "neighbours": 2, "spins": "opposed", "J_meV": -1.78}, {"pair": "Mo–Mo", "distance_Å": 5.23, "neighbours": 4, "spins": "parallel", "J_meV": 0.35}, {"pair": "Mo–Mo", "distance_Å": 6.51, "neighbours": 4, "spins": "opposed", "J_meV": 0.16}, {"pair": "Mo–Mo", "distance_Å": 6.61, "neighbours": 2, "spins": "parallel", "J_meV": 0.04}, {"pair": "Mo–Mo", "distance_Å": 7.24, "neighbours": 2, "spins": "opposed", "J_meV": -0.02}, {"pair": "Mo–Mo", "distance_Å": 7.4, "neighbours": 4, "spins": "opposed", "J_meV": 0.03}]}, "ground_state": {"method": "r²SCAN+U", "program": "dft", "energy_above_hull_meV_per_atom": 20, "magnetic_order": "antiferromagnetic"}, "notes_on_the_results": {"notes": ["They are fitted to E = −Σ J e·e over pairs of unit vectors, so a positive J favours parallel spins. There are 7 couplings, out to 8.1 Å, which take in those of longer bonds. Of the couplings, 1 is too small to tell from none, and taken as none. The fit misses the energies by 0.01 meV per spin, where those energies span 5.0 meV per spin.", "All of one atom's couplings add up to: Mo +4.32 meV. In such a sum each counts as positive where it favours this order. In the model, parallel spins lie 2.8 meV per spin above this order, with the structure held.", "In the model this order is stable against every small turn, so no spiral, canting or other order lies lower.", "The remaining notes are on the crystal's structure and ground state.", "The crystal lies 20 meV per atom above another structure of this formula, one from the Materials Project in space group P2_1."]}, "run_times": {"this_property": ["r²SCAN+U single point, 6 runs (20 atoms, spin-polarised): from 23 s (36 k-points) to 33 s (45 k-points) on 4 vCPUs (AMD EPYC), summing to 2.9 min.", "r²SCAN+U single point, 14 runs (spin-polarised): from 10 s (20 atoms, 40 k-points) to 26 s (40 atoms, 24 k-points) on 16 vCPUs (AMD EPYC), summing to 4.1 min.", "UppASD, classical Heisenberg Monte Carlo temperature scan with the model's ground state and spin waves (2 spins and 18 couplings per cell, supercells of some thousands of spins): 17 s on 16 vCPUs (Intel Xeon).", "Together these used 81 vCPU-minutes."]}}